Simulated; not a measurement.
{"formula": "SrRhCu2", "space_group": "Pmmn", "property": "relaxed structure and formation energy", "method": {"name": "r²SCAN", "program": "dft", "known_error": "On alloys and other crystals with few anions or none in our tests, it missed measured formation enthalpies by 0.05 eV per atom and volumes by 1.5% on average. Its competing phases and elements may have used any of our builds. Put on one zero, their energies agreed within 0.13 meV per atom in nine of ten, but about one magnetic run in fifty ended in another state."}, "notes": ["A learned potential took the relaxation's first steps, and DFT finished it. No distortion of lower symmetry was looked for, except any that an order of spins or orbitals brings, so the crystal may be unstable against one.", "The hull is built from a list of measured and predicted phases of these elements, in the same method. Most of those were relaxed by a learned potential and then loosely by DFT, which in a few left the potential's cell as it was.", "In our tests the cohesive energies of 22 transition metals missed by 0.4 eV per atom on average, and a compound carries its elements' errors in proportion.", "The states at the Fermi level are averaged over about 0.1 eV.", "The formation energy is relative to fcc Sr (ferromagnetic in r²SCAN, unlike the real metal; the moments lower that metal by about 8 meV per Sr atom), fcc Rh and fcc Cu."], "caution": "Some of these results are doubtful; see the notes after them.", "values": {"formation_energy_eV_per_atom": -0.123, "energy_above_hull_meV_per_atom": 53, "cohesive_energy_eV_per_atom": 3.88, "band_gap_eV": 0.0, "states_at_fermi_level_per_eV_per_atom": 0.43, "unenhanced_sommerfeld_coefficient_mJ_per_K2_per_mol_of_atoms": 1.01, "density_g_per_cm3": 6.64, "volume_Å3_per_atom": 19.86, "magnetic_order": "none", "dimensions_of_bonding": 3, "is_polar": false, "nearest_neighbours_Å": {"Rh–Cu": 2.48, "Sr–Cu": 3.0}, "neighbours": {"Sr": "8 Cu (2 at 3.00, 2 at 3.14 and 4 at 3.38 Å) and 6 Rh (2 at 3.36, 2 at 3.63 and 2 at 3.64 Å)", "Rh": "6 Cu (4 at 2.48 and 2 at 2.49 Å) and 6 Sr (2 at 3.36, 2 at 3.63 and 2 at 3.64 Å) [distorted icosahedron]", "Cu": "3 Rh (2 at 2.48 and 1 at 2.49 Å), 3 Cu (2 at 2.51 and 1 at 2.57 Å) and 4 Sr (1 at 3.00, 1 at 3.14 and 2 at 3.38 Å)"}, "lowest_mixture_of_other_formulas": [{"formula": "SrRhCu4", "space_group": "Cmmm", "share_of_atoms": 0.682, "formation_energy_eV_per_atom": -0.145, "structure_is_from": "our own calculations"}, {"formula": "Sr2RhCu", "space_group": "R3m", "share_of_atoms": 0.182, "formation_energy_eV_per_atom": -0.218, "structure_is_from": "OQMD"}, {"formula": "SrRh2", "space_group": "Fd-3m", "share_of_atoms": 0.136, "formation_energy_eV_per_atom": -0.278, "structure_is_from": "the Materials Project"}], "energy_above_that_mixture_meV_per_atom": 53}, "structure": {"origin_choice": 2, "cell": {"a": 4.22, "b": 6.75, "c": 5.577}, "sites": [["Sr", "2a", 0.25, 0.25, 0.113], ["Rh", "2b", 0.25, 0.75, 0.3564], ["Cu", "4e", 0.25, 0.0594, 0.5985]], "relaxed_in": "r²SCAN", "before_relaxation": {"source": "a calculated one from the Alexandria database", "space_group": "Pmmn", "origin_choice": 2, "cell": {"a": 4.281, "b": 6.737, "c": 5.634}, "sites": [["Sr", "2a", 0.25, 0.25, 0.1161], ["Rh", "2b", 0.25, 0.75, 0.3427], ["Cu", "4e", 0.25, 0.0565, 0.602]]}}, "notes_on_the_results": {"notes": ["Another structure of this formula, one from Alexandria in space group R-3m, lies 13 meV per atom below the crystal. That structure has a formation energy of −0.136 eV per atom and 20.0 Å³ per atom, and is listed with 4 atoms in its primitive cell. On its own mesh of k-points, that structure's gap is zero in r²SCAN.", "No lower state came from starting with parallel or opposed spins."]}, "run_times": {"relaxation_and_ground_state": ["The learned potential PET-MAD, first guess at the structure, which DFT may not use (8 atoms): 12 s on 4 vCPUs (AMD EPYC).", "r²SCAN single point, 10 runs (8 atoms): from 14 s (200 k-points, light settings) to 42 s (588 k-points) on 4 vCPUs (Intel Xeon), summing to 4.0 min.", "r²SCAN single point, 4 runs (16 atoms, spin-polarised, light settings): from 12 s (112 k-points) to 44 s (5×5×5 k-mesh) on 16 vCPUs (Intel Xeon), summing to 1.8 min.", "r²SCAN relaxation, 2 runs (8 atoms): 6 s (240 k-points, 5 steps) and 30 s (588 k-points, 4 steps) on 16 vCPUs.", "r²SCAN single point with band energies (8 atoms, 280 k-points, bands at 246 k-points): 10 s on 16 vCPUs (AMD EPYC).", "Together these used 57 vCPU-minutes."]}}